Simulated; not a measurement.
{"formula": "RaAl2O4", "space_group": "P6_322", "property": "electric field gradients and quadrupole couplings", "method": {"name": "r²SCAN", "program": "dft", "known_error": "In our tests on 74 crystals, 83 quadrupole couplings of various elements lay typically 10% from the measured ones, and within 25% four times in five, though small ones can be far off."}, "notes": ["The gradients are for atoms at rest. Vzz is the tensor's principal value of largest size. A coupling is the size of eQVzz/h, for the isotope's tabulated quadrupole moment Q (Stone, IAEA, INDC(NDS)-0833, 2021). A site's number counts its element's sites in the structure's order.", "We haven't compared a gradient at Ra with measurement, so the known error doesn't cover it.", "The values leave out spin–orbit coupling.", "The remaining notes are on the crystal's structure and ground state.", "Nearly all the compounds of Ra from which the hull is built are copies of like elements' compounds, so a missing competing phase is likelier than usual.", "The gap in r²SCAN is typically 20 to 30% too narrow, by our tests."], "structure": {"cell": {"a": 5.274, "c": 8.982}, "sites": [["Ra", "2b", 0, 0, 0.25], ["Al", "4f", "1/3", "2/3", 0.055], ["O", "2c", "1/3", "2/3", 0.25], ["O", "6g", 0.3643, 0, 0]], "relaxed_in": "r²SCAN", "starting_structure": "a guess, made by putting other elements into another crystal's structure, with its cell estimated from like compounds, by learned potentials and a fit to DFT's volumes"}, "values": {"sites": {"Ra": {"Vzz_1e21_V_per_m2": -25.0, "asymmetry": 0.0}, "Al": {"Vzz_1e21_V_per_m2": 0.69, "asymmetry": 0.0, "Vzz_axis": "along c (towards a neighbouring O)", "isotope": "27Al", "quadrupole_coupling_size_MHz": 2.46, "highest_NQR_line_MHz": 0.739}, "O1": {"Vzz_1e21_V_per_m2": 2.93, "asymmetry": 0.0, "isotope": "17O", "quadrupole_coupling_size_MHz": 1.82, "highest_NQR_line_MHz": 0.545}, "O2": {"Vzz_1e21_V_per_m2": 2.86, "asymmetry": 0.26, "isotope": "17O", "quadrupole_coupling_size_MHz": 1.77, "highest_NQR_line_MHz": 0.524}}}, "ground_state": {"method": "r²SCAN", "program": "dft", "energy_above_hull_meV_per_atom": 0, "magnetic_order": "none"}, "notes_on_the_results": {"notes": ["By Löwdin's projections, Al's p orbital along the axis of Vzz holds 0.41 electrons, and the two across it 0.42 each on average. These counts move charge from anions to cations, so they compare only between sites with like neighbours, and to about 0.03 electron. In our tests an imbalance of under 0.2 electron followed the gradient poorly.", "The remaining notes are on the crystal's structure and ground state.", "The crystal's relaxation began in space group P2_1 with 28 atoms in the primitive cell, and ended within 0.03 Å of the higher symmetry of space group P6_322."]}, "run_times": {"this_property": ["r²SCAN single point with electric field gradients (14 atoms, 245 k-points): 23 s on 4 vCPUs (Intel Xeon).", "r²SCAN single point (14 atoms, 245 k-points): 32 s on 4 vCPUs (Intel Xeon).", "Together these used 3.7 vCPU-minutes."]}}